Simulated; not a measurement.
{"formula": "Pr2Co3Ge5", "space_group": "Ibam", "property": "plasma frequency and Fermi velocity", "method": {"name": "r²SCAN", "program": "Our DFT code and BoltzTraP2 26.3.1", "known_error": "In our tests on 28 metals, its plasma frequencies missed the measured ones by 13% in the median and were mostly too high, most of all in the magnets Fe and FeSn, at 1.7 and 2.6 times the measured."}, "notes": ["BoltzTraP2 interpolated the bands from 6141 irreducible k-points. The sums over the Fermi surface are at 300 K, without spin–orbit coupling. The plasma frequency is Drude's, unscreened. All electrons are taken to have one mean free path λ, which isn't calculated. Correlations that make electrons heavier are left out.", "These are the figures of the magnetic order that is given, and can change much with that order.", "The remaining notes are on the crystal's structure and ground state.", "Pr is calculated as trivalent, with its 4f electrons held in the core, so their moment and levels are left out. Its PAW file is pslibrary's, regenerated with an added f projector that was set by agreement with VASP.", "r²SCAN puts the magnetic metals Cr, Fe and Co too low in energy beside many of their compounds, so one that has been made can seem unstable, most of all where that element is among its competing phases.", "r²SCAN can give a metal moments that are too large, or that the real one lacks, and can choose the wrong order."], "caution": "The crystal's structure or ground state is in some doubt; see the notes after the results.", "values": {"plasma_frequency_eV": 2.55, "rms_fermi_velocity_1e5_m_per_s": 2.81, "resistivity_times_mean_free_path_1e-16_ohm_m2": 23.7, "lowest_plasma_frequency_eV": 2.45, "highest_plasma_frequency_eV": 2.67, "resistivity_times_mean_free_path_along_best_axis_1e-16_ohm_m2": 22.6, "resistivity_times_mean_free_path_along_worst_axis_1e-16_ohm_m2": 24.5, "spin_polarisation_of_current_percent": 23}, "structure": {"cell": {"a": 9.754, "b": 11.865, "c": 5.92}, "sites": [["Pr", "8j", 0.2394, 0.3676, 0], ["Co", "4a", 0, 0, 0.25], ["Co", "8j", 0.1079, 0.6353, 0], ["Ge", "4b", 0.5, 0, 0.25], ["Ge", "8g", 0, 0.2377, 0.25], ["Ge", "8j", 0.1557, 0.0998, 0]], "relaxed_in": "r²SCAN", "starting_structure": "a calculated one from the Materials Project"}, "ground_state": {"method": "r²SCAN", "program": "our DFT code", "energy_above_hull_meV_per_atom": 11, "magnetic_order_without_4f_moments": "ferromagnetic", "kind_of_order_is_decided_in_this_method": false}, "notes_on_the_results": {"notes": ["The plasma frequency is 2.67 eV along c, 2.51 along b and 2.45 along a, with a root mean square of 2.55.", "The resistivity times λ is 22.6 × 10⁻¹⁶ Ω m² along c, 24.0 along b and 24.5 along a, with a harmonic mean of 23.7.", "The mean plasma frequency is 2.00 eV for the majority spin and 1.58 eV for the minority spin, which add in squares. In these sums the two spins have 0.24 and 0.30 states per eV and atom, with root-mean-square velocities of 3.31 and 2.33 × 10⁵ m/s. With one relaxation time, the current's spin polarisation is 23%, in favour of the majority spin.", "The remaining notes are on the crystal's structure and ground state.", "The crystal's relaxation began in space group C2/c with 20 atoms in the primitive cell, and ended within 0.03 Å of the higher symmetry of space group Ibam.", "The magnetic order is undecided, since the lowest states are too close to rank with confidence."]}, "run_times": {"this_property": ["Our DFT code, r²SCAN single point with band energies, 29 runs (20 atoms, 320 k-points, spin-polarised): from 48 s (bands at 51 k-points) to 4.2 min (bands at 320 k-points) on 16 vCPUs, summing to 62 min.", "BoltzTraP2, band interpolation and Boltzmann transport, 5 runs (20 atoms, 16 bands): from 4 s (51 irreducible k-points) to 26 s (1,976 irreducible k-points) on 4 vCPUs, summing to 45 s.", "BoltzTraP2, band interpolation and Boltzmann transport (20 atoms, 16 bands, 6,141 irreducible k-points): 2.0 min on 32 vCPUs (Intel Xeon).", "Together these used 18 vCPU-hours."]}}